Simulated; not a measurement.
{"formula": "Cs4IrO6", "space_group": "R-3c", "property": "magnetic ground state among collinear orders", "method": {"name": "r²SCAN", "program": "The DFT code, and the DFT code for spin–orbit coupling, in r²SCAN's locally collinear form", "known_error": "On oxides and halides that come out as metals without a U in our tests, it told rightly whether a magnet has a net moment or is an antiferromagnet in 25 of 44, and gave moments to 32 of 38 that have no magnetic order. Its competing phases and elements may have used any of our builds. Put on one zero, their energies agreed within 0.13 meV per atom in nine of ten, but about one magnetic run in fifty ended in another state."}, "notes": ["The moments are spins alone, and a site's is that within a sphere whose radius is about 0.4 of its atom's shortest bond. That holds only a third to three quarters of a 4d or 5d ion's spin.", "The values with spin–orbit coupling rest on a further run, with no atom moved and the spins started along c. All the others leave it out.", "The polarisation is averaged over about 0.1 eV.", "Without a U, r²SCAN can turn an insulating oxide or halide with moments into a metal.", "The magnetic orders were compared without spin–orbit coupling, which is strong on Ir, and can change which is lowest.", "r²SCAN can give a metal moments that are too large, or that the real one lacks, and can choose the wrong order."], "caution": "Some of these results are doubtful; see the notes after them.", "values": {"magnetic_order": "ferromagnetic", "kind_of_order_is_decided_in_this_method": false, "net_moment_μB_per_formula_unit": 1.0, "magnetisation_T": 0.048, "site_moments_μB": {"Ir": 0.36, "O": [0.09, 0.01]}, "spin_polarisation_at_fermi_level_percent": 100, "whole_band_gap_of_the_insulating_spin_eV": 0.98, "with_spin_orbit": {"sizes_of_spin_moments_μB": {"Ir": 0.17}, "net_spin_moment_μB_per_formula_unit": 0.5}, "without_it_on_the_same_k_points": {"sizes_of_spin_moments_μB": {"Ir": 0.36}, "net_spin_moment_μB_per_formula_unit": 1.0}, "list_of_orders": [{"order": "parallel spins", "energy_meV_per_magnetic_atom": 0}, {"order": "spins opposed in 1/3 of the Ir–Ir pairs at 6.75 Å", "energy_meV_per_magnetic_atom": 4.1}, {"order": "spins opposed in 2/3 of the Ir–Ir pairs at 6.75 Å", "energy_meV_per_magnetic_atom": 4.4}, {"order": "spins opposed in all of the Ir–Ir pairs at 6.75 Å", "energy_meV_per_magnetic_atom": 11.2}]}, "structure": {"cell": {"a": 10.955, "c": 14.122}, "sites": [["Cs", "6a", 0, 0, 0.25], ["Cs", "18e", 0.3596, 0, 0.25], ["Ir", "6b", 0, 0, 0], ["O", "36f", 0.0118, 0.1455, 0.4226]], "relaxed_in": "r²SCAN", "starting_structure": "a calculated one from the Alexandria database"}, "ground_state": {"method": "r²SCAN", "program": "The DFT code, and the DFT code for spin–orbit coupling, in r²SCAN's locally collinear form", "energy_above_hull_meV_per_atom": 32}, "notes_on_the_results": {"notes": ["By their coarse meshes of k-points, the list's energies can be several meV off.", "The magnetic order is undecided, since the lowest states are too close to rank with confidence. One of them has opposed spins and no net moment, and the values are for another.", "This is the lowest state found from 14 collinear starts. The list's distances and energies, per Ir, are from rougher runs with fewer k-points, on one structure close to the final one. With the two compared states relaxed and with the full k-points, the best other state lies 2.3 meV per Ir higher.", "Parallel spins gain 9.4 meV per Ir on leaving the crystal's symmetry, under which the electrons share a degenerate level's orbitals equally. That comes from filling some of those orbitals rather than others, together with the distortion, and mostly from the filling if the atoms hardly move.", "A distortion to a lower symmetry shifts atoms by up to 0.04 Å, which is averaged out in the structure that is given.", "The ground state's Fermi level lies about 0.2 eV above a gap of about 0.6 eV, with 2 electrons between them for every 22 atoms. It is a half-metal, with its gap in the minority spin.", "Spin–orbit coupling takes the ground state's density of states at the Fermi level from 0.38 to 0.29 per eV per atom. The states vary steeply with energy near the Fermi level, so their average can be far from the density at that level itself.", "With the coupling, single spins ended up to 86° from their starting order and axis, so its changes include that.", "With spin–orbit coupling, Ir's spin density can point many ways within each atom, and r²SCAN has no unique form for that. The run with it takes the locally collinear form, which follows the spin's direction at each point. The gap and Ir's spin can depend strongly on that choice, and on the code. The projected form, which is the DFT code's default and takes only the spin along one axis, tends to give narrower gaps, and the multicollinear form wider ones. None is known to be the most accurate.", "The integral of the spin density's size, whatever its direction, is 1.21 μB per formula unit with the coupling and 1.13 without it."]}}